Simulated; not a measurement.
{"material": "amorphous Si₇₀P₃₀ oxide", "nominal_atomic_percent": {"O": 68.25, "P": 9.52, "Si": 22.22}, "how_its_cells_were_made": "The learned potential PET-MAD-S 1.6 cooled 6 melts of about 104 atoms (starting temperature 3900 to 4500 K) at 85 to 99 K/ps, with its pressure corrected to DFT's, to 45% of their starting temperature, and then to 300 K in a few ps. VASP, in r²SCAN+rVV10 without spin, then relaxed each glass's atoms and volume at 0 K. Springs kept the hot anions from pairing. So fast a quench leaves more disorder than a real glass has, and the composition may really crystallise or unmix.", "cell": "Number 5 of 6. One cell's values scatter about the glass's.", "atoms_in_the_cell": {"O": 71, "P": 10, "Si": 23}, "structure": {"method": "A learned potential's quench, last relaxed in r²SCAN+rVV10 by our DFT code.", "cubic_cell_side_angstrom": 11.559, "positions_angstrom": {"O": [[5.61, 9.15, 2.52], [0.61, 11.48, 2.31], [4.25, 4.56, 1.91], [2.73, 7.75, 10.95], [10.12, 0.26, 3.79], [4.15, 7.68, 8.91], [6.41, 6.99, 1.41], [5.68, 11.35, 7.8], [3.56, 9.68, 7.4], [7.86, 9.98, 7.68], [11.09, 6.58, 7.3], [10.14, 11.43, 8.56], [1.65, 7.79, 8.09], [2.62, 1.92, 2.78], [7.93, 6.79, 5.94], [9.88, 1.46, 10.5], [5.52, 3.36, 11.48], [8.0, 9.08, 1.39], [7.11, 0.17, 2.92], [7.6, 7.75, 3.61], [4.97, 1.88, 1.98], [9.06, 5.09, 7.81], [7.43, 3.33, 6.75], [10.91, 4.7, 0.73], [4.99, 6.42, 10.86], [9.67, 6.86, 0.19], [11.11, 9.03, 7.89], [1.41, 9.12, 1.09], [9.58, 7.1, 9.1], [3.22, 0.73, 7.83], [7.33, 5.09, 11.43], [1.85, 1.39, 9.76], [6.63, 1.32, 5.16], [10.67, 10.9, 6.11], [0.56, 6.76, 11.15], [7.39, 7.45, 10.5], [7.91, 2.49, 0.17], [1.18, 2.41, 0.66], [3.83, 11.12, 2.82], [9.41, 2.52, 8.24], [9.24, 9.24, 10.62], [0.14, 2.4, 3.14], [7.72, 0.66, 8.95], [8.1, 10.83, 5.09], [6.53, 10.19, 9.81], [8.78, 5.18, 2.59], [5.63, 10.64, 4.7], [3.05, 0.66, 0.51], [8.14, 3.32, 4.21], [2.67, 6.7, 1.59], [10.0, 1.45, 1.54], [6.66, 3.75, 2.32], [4.97, 8.82, 11.06], [0.11, 6.97, 1.81], [3.5, 7.24, 6.35], [7.29, 3.61, 9.34], [0.69, 11.34, 11.35], [8.37, 11.41, 0.26], [11.09, 4.99, 9.32], [4.1, 10.73, 9.76], [6.75, 5.4, 4.12], [1.05, 2.06, 7.43], [9.13, 1.52, 5.83], [3.47, 6.11, 3.95], [1.08, 11.15, 8.08], [1.78, 4.4, 2.57], [10.44, 9.96, 1.21], [0.73, 8.2, 5.76], [5.48, 11.14, 0.36], [3.69, 8.85, 4.23], [5.62, 7.33, 4.99]], "P": [[5.26, 10.35, 10.74], [7.05, 10.89, 8.46], [0.37, 7.91, 7.14], [4.11, 7.63, 10.46], [7.7, 4.46, 3.23], [10.27, 5.84, 8.48], [6.88, 11.53, 4.35], [7.08, 6.83, 4.77], [11.03, 6.15, 0.62], [1.71, 1.05, 8.24]], "Si": [[3.02, 5.44, 2.52], [9.33, 1.14, 9.04], [4.12, 11.0, 8.13], [3.65, 0.95, 2.0], [9.01, 7.65, 10.5], [11.0, 1.01, 2.71], [6.56, 6.47, 11.46], [1.65, 1.1, 11.37], [11.14, 10.64, 7.62], [4.66, 9.96, 3.53], [6.92, 8.28, 2.23], [0.43, 10.4, 1.1], [4.0, 7.36, 4.81], [9.02, 1.34, 0.3], [9.54, 0.06, 5.24], [5.28, 3.38, 1.54], [1.47, 7.5, 0.81], [7.04, 3.58, 10.95], [7.82, 2.4, 5.49], [1.41, 2.86, 2.25], [9.01, 9.96, 0.51], [8.3, 3.67, 8.07], [3.18, 8.11, 7.63]]}}, "density": {"method": "The volume that VASP's r²SCAN+rVV10 gave after the learned potential's quench.", "known_error": "It was 4% from the measured density (root mean square) in 45 oxide glasses and dense films.", "g_per_cm3": 2.25}, "thermal_conductivity": {"method": "Calculated by the harmonic theory of Allen and Feldman, in r²SCAN+rVV10 without spin, by our plane-wave PAW DFT code. That relaxed the cell's atoms again at its volume, to 0.003 eV/Å, and found its force constants by perturbation theory, at 500 eV and Γ. They were interpolated to 4×4×4 wavevectors, with the long-ranged forces of the Born charges. A mode's diffusivity sums its couplings to the others by the heat flux, and we gave that sum's delta function a Gaussian's standard deviation of 1.5 meV, which is four spacings of the lower half of the modes. The modes have Bose–Einstein statistics, and the structure is frozen at every temperature. Anharmonicity, the long free paths of sound waves, any electrons' heat and a film's interfaces are left out.", "known_error": "It usually reads low, and it failed its check on films. For about 55 bulk oxide glasses at room temperature, it gave a median 0.8 of the measured value, and 0.65 to 1.1 for eight in ten. About a quarter of those were measured as diffusivities, which we multiplied by our own heat capacities. For 19 oxide and nitride films the median was 0.8 too, but that range was 0.5 to 1.6, and it predicted the changes between one laboratory's films no better than assuming none. In–Zn and In–Ga–Zn oxides read 0.45 to 0.75, and no oxide of Hf or Zr could be checked. Other temperatures are nearly unchecked, and the cold values can be much lower still, as Si₃N₄'s was at 100 K.", "at_300_k_w_per_m_k": 0.747, "along_x_y_and_z_at_300_k_w_per_m_k": [0.75, 0.818, 0.674], "by_temperature_w_per_m_k": {"100 K": 0.38, "150 K": 0.519, "200 K": 0.617, "250 K": 0.691, "300 K": 0.747, "400 K": 0.827, "500 K": 0.878, "600 K": 0.912}}, "dielectric_response": {"method": "Perturbation theory in r²SCAN+rVV10 by our DFT code, on a shifted 2×2×2 mesh, with the ions' part from the harmonic modes at Γ. One soft mode can dominate that part in a cell.", "known_error": "These weren't themselves checked against measurements. In 356 oxide cells both constants were a median 2% above those of a method in VASP, whose static constant erred by about 25% against measured oxides. That one was 1.6 to 1.8 times too high for five of nine films with much La or Zr, and only 0.4 to 0.6 of the four highest measured constants, those of Nb₂O₅, SrTa₂O₆, LaLuO₃ and a bismuth borate.", "electronic_dielectric_constant": 2.16, "static_dielectric_constant": 3.98, "mean_born_charges_e": {"O": -1.53, "P": 3.33, "Si": 3.27}}, "run_times": ["r²SCAN+rVV10 relaxation, perturbation theory with a field and Allen–Feldman sums in our DFT code (104 atoms): 335 s on 16 vCPUs (AMD EPYC)."]}